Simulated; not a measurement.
{"subject": "Diffusion of one Ir adatom on Al(111) under 3% of biaxial tension", "series": ["Adatoms on Al(111) under 3% of biaxial tension, in which the adatom changes", "Ir adatoms on Al(111), under strain, in which the biaxial strain changes"], "substrate": "The cell has Al₆₄ and one adatom, in 11.62 × 11.62 Å at 60°, and is 22.4 Å high. It was cut from the fcc crystal (a = 3.990 Å in r²SCAN+rVV10), with close-packed rows along x, and its lowest 32 atoms are held. The clean slab was relaxed in each semilocal method, also from one random shake, which found nothing lower by over 0.02 eV. No other reconstruction was tried, whatever the real face does.", "method": {"r²SCAN+rVV10": "Plane-wave PAW in the DFT code, with a cutoff of 570 eV (the middle of a smooth one), 3 × 3 k-points centred on Γ, Gaussian smearing of 0.15 eV extrapolated to zero, and a dipole correction. Sites and saddles were run without spin, unless a test of each found a lower magnetic state. Each site and saddle is converged to 0.03 eV/Å on DFT's own forces, and each saddle's DFT curvature along its path is negative or nearly zero, unless a doubt says otherwise. Forces had an SCF tolerance of 1e-6 eV an atom, which is looser than the default. Each energy had the default, and the program's search for lower electronic states.", "PBEsol": "Converged in the same way at its own lattice constant (+0.6%), with a cutoff of 420 eV. r²SCAN+rVV10's points didn't give its barriers, so it had a search of its own, from those paths.", "RPBE": "Converged in the same way at its own lattice constant (+1.9%), with a cutoff of 420 eV. Its points began at r²SCAN+rVV10's, and it had no search of its own for other sites or paths.", "search": "The learned potential PET-MAD-S v1.6.0 and then PET-OMAD-S v1.0.0, corrected to this case's 16 r²SCAN+rVV10 points, proposed the structures. From 6 unlike places it found 3 sites and traced 4 paths between sites, and 1 exchange with one surface atom, of which DFT followed the lowest if it came within about 0.6 eV of the hops. Every energy here is DFT's, but which sites a saddle joins, and the stability of each point in other directions, rest on that corrected potential.", "left_out": "The energies have no zero-point or thermal part, and no spin–orbit coupling. The cell is neutral, and the surface has no defects but those named."}, "known_errors": ["No measurement on a strained, capped, alloyed or partly covered metal was compared. Against 87 measured barriers on flat faces, mostly of metals, r²SCAN+rVV10's median error is 26% (0.08 eV), more often too high than too low, which misses our mark of 20%. Between cases that share an adatom or a substrate and differ by over 0.1 eV, it has the right order in 169 of 186 pairs, with a mean error of 47% of the mean difference. The measurements have errors too, and those of different laboratories sometimes differ severalfold. On the 67 that all three have, the median errors are 25% in r²SCAN+rVV10, 26% in PBEsol and 19% in RPBE.", "Against 26 measured adsorption energies of metal atoms, nearly all on metals, r²SCAN+rVV10's median error is 26% (0.53 eV; always guessing the measured median gives 15%), and it binds too strongly in 21. That misses our mark of 10%.", "A harder search from other starts, begun on another potential, was made for 24 random cases of this sort. It changed none of 31 barriers by over 0.03 eV, and 2 more had a value in only one of the searches. Rearranged structures are only met by chance, and it met one over 0.1 eV below the usual search's lowest in 1 of those cases. In one its lowest site was 1.6 eV (20%) higher.", "In 15 random cases on flat metals, two more layers with a finer k-mesh and more vacuum changed barriers by a mean of 0.01 eV (2% of their mean size) and at most 0.03 eV, and adsorption energies by a mean of 0.04 eV (1% or less of their mean size) and at most 0.14 eV. In 1 case the larger cell gave no barrier. In one more the two cells' lowest sites were unlike structures, 2.8 eV apart.", "In 11 random cases on flat metals, a wider cell changed barriers by a mean of 0.01 eV (3% of their mean size) and at most 0.07 eV, and adsorption energies by a mean of 0.04 eV (1% of their mean size) and at most 0.11 eV. In one more the two cells' lowest sites were unlike structures, 1.1 eV apart."], "meanings": "An adsorption energy is from the clean slab and the free atom, and is negative where the atom binds. A barrier for hopping is the highest saddle on the lowest route that was found from the adatom's lowest site to a copy of it, less that site's energy. A structure counts as rearranged, and not as a site, if an atom of the slab has left its place, or if the adatom lies over 2 Å below where it would touch the slab from above (by covalent radii). In an exchange the adatom takes a surface atom's place, and that atom becomes the adatom. Its barrier also counts from the lowest site.", "doubts": ["Some of these results are doubtful; see the notes after them."], "energies_eV": {"barrier for hopping, in the easiest direction": {"r²SCAN+rVV10": 0.556, "PBEsol": 0.728, "RPBE": 0.561}, "barrier for exchange with a surface atom": {"r²SCAN+rVV10": 0.023, "PBEsol": 0.001, "RPBE": 0.011}, "adsorption energy": {"r²SCAN+rVV10": -7.325, "PBEsol": -8.279, "RPBE": -6.832}, "energy after an exchange, from the adatom's lowest site": {"r²SCAN+rVV10": -1.605}, "adsorption energy in the rearranged structure": {"r²SCAN+rVV10": -8.93}}, "agreement_between_methods": ["The barrier for hopping spans 0.172 eV among these 3 methods, or 28% of their mean size.", "The adsorption energy spans 1.447 eV among these 3 methods, or 19% of their mean size.", "Of the easiest hop and exchange, exchange is lower in r²SCAN+rVV10, PBEsol and RPBE.", "They agree on the sign of each energy that more than one of them gives."], "rates_per_second": {"about": "At 25, 100, 250 and 400 °C, for crossing one copy of that saddle from the site that its barrier counts from, by transition-state theory with no tunnelling or recrossing. The prefactors haven't been checked against measurements, and an error of 0.1 eV in a barrier changes a rate 49-fold at 25 °C and 5.6-fold at 400 °C.", "hopping, in the easiest direction": {"prefactor": "6.2e12, 7.8e12, 1.1e13, 1.4e13 (assumed to be kT/h, so these rates may be tenfold off or more)", "r²SCAN+rVV10": "2.5e3, 2.4e5, 4.8e7, 9.6e8", "PBEsol": "3.1e0, 1.1e3, 1.1e6, 5.0e7", "RPBE": "2.0e3, 2.1e5, 4.3e7, 8.8e8", "fastest_over_slowest": "8.1e2, 2.1e2, 45, 19"}, "exchange with a surface atom": {"prefactor": "6.2e12, 7.8e12, 1.1e13, 1.4e13 (assumed to be kT/h, so these rates may be tenfold off or more)", "note": "The barrier is under 3 kT from 25 °C in r²SCAN+rVV10, PBEsol and RPBE. The motion is then no longer by separate hops, and the rate is only a scale.", "r²SCAN+rVV10": "2.5e12, 3.8e12, 6.5e12, 9.4e12", "PBEsol": "6.0e12, 7.5e12, 1.1e13, 1.4e13", "RPBE": "4.0e12, 5.5e12, 8.5e12, 1.2e13", "fastest_over_slowest": "2.4, 2, 1.6, 1.5"}}, "routes_in_r²SCAN+rVV10": {"barrier for hopping, in the easiest direction": "Routes of this height span the whole plane. On the corrected potential one of them has 3 moves, of 1.0, 1.6 and 1.0 Å, and advances by (-2.9, 0.0) Å.", "barrier for exchange with a surface atom": "On the corrected potential the Al atom that is pushed out ends 2.1 Å from where the adatom was."}, "sites_and_saddles_in_r²SCAN+rVV10": {"lowest site": {"nearest_neighbours_A": "1 Al at 2.30, 2 Al at 2.35, 1 Al at 2.47", "height_over_the_clean_slab's_outermost_atom_A": 0.66, "most_displaced_atom_of_the_slab": "Al, by 0.82 Å", "adatom's_Hirshfeld_moment_muB": 0.0, "change_in_the_work_function_eV": 0.12, "atoms_around_the_adatom_A": "Ir 0.00 0.00 0.00; Al -1.91 1.10 -0.65; Al 2.16 0.77 -0.49; Al 0.42 -2.26 -0.49; Al 0.19 -0.11 -2.46; Al -2.29 -1.61 -0.55; Al 0.25 2.79 -0.55; Al 3.30 -1.91 -0.67; Al -2.70 -0.15 -2.94; Al -1.22 2.42 -2.95; Al -1.17 -2.66 -2.91; Al 1.72 2.34 -2.91"}, "saddle of the hop": {"energy_over_the_lowest_site_eV": 0.556, "place": "0.2 Å from an fcc hollow (above no atom of the second layer)", "nearest_neighbours_A": "2 Al at 2.31, 1 Al at 2.35", "height_over_the_clean_slab's_outermost_atom_A": 1.52, "most_displaced_atom_of_the_slab": "Al, by 0.22 Å", "adatom's_Bader_charge_e": -2.31, "adatom's_Hirshfeld_moment_muB": 0.0, "change_in_the_work_function_eV": 0.04, "adatom's_rough_share_of_the_motion_along_the_path": 0.42, "atoms_around_the_adatom_A": "Ir 0.00 0.00 0.00; Al -0.27 1.76 -1.47; Al 1.39 -1.12 -1.47; Al -1.68 -0.97 -1.34; Al 2.61 1.51 -1.44; Al -3.15 1.59 -1.53; Al -0.20 -3.53 -1.53; Al 1.24 0.72 -3.75; Al -0.20 -1.79 -3.74; Al -1.65 0.72 -3.74"}, "saddle of the exchange": {"energy_over_the_lowest_site_eV": 0.023, "nearest_neighbours_A": "1 Al at 2.30, 2 Al at 2.35, 1 Al at 2.45, 2 Al at 2.74", "height_over_the_clean_slab's_outermost_atom_A": 0.52, "most_displaced_atom_of_the_slab": "Al, by 1.04 Å, with its neighbours 1 Ir at 2.30, 2 Al at 2.47 Å", "adatom's_Hirshfeld_moment_muB": 0.0, "change_in_the_work_function_eV": 0.15, "adatom's_rough_share_of_the_motion_along_the_path": 0.2, "atoms_around_the_adatom_A": "Ir 0.00 0.00 0.00; Al 0.00 -2.30 -0.18; Al 1.71 1.57 -0.36; Al -1.71 1.58 -0.35; Al 0.00 0.31 -2.43; Al 2.48 -1.09 -0.42; Al -2.48 -1.09 -0.42; Al 1.44 -2.20 -2.75; Al -1.44 -2.20 -2.75; Al 0.00 3.90 -0.55; Al 2.89 0.39 -2.78; Al -2.89 0.39 -2.77"}, "end of the exchange": {"energy_over_the_lowest_site_eV": -1.605, "nearest_neighbours_A": "1 Al at 2.43, 4 Al at 2.46, 2 Al at 2.70, 1 Al at 2.75", "height_over_the_clean_slab's_outermost_atom_A": -0.43, "most_displaced_atom_of_the_slab": "Al, by 1.54 Å, with its neighbours 1 Ir at 2.43, 2 Al at 2.60 Å", "place": "in the place of the atom that it pushed out", "adatom's_Bader_charge_e": -4.75, "adatom's_Hirshfeld_moment_muB": 0.0, "change_in_the_work_function_eV": 0.01, "atoms_around_the_adatom_A": "Ir 0.00 0.00 0.00; Al 1.59 -0.91 1.60; Al -0.81 -1.31 -1.92; Al 0.73 1.35 -1.92; Al -2.38 -0.40 0.48; Al -0.84 2.27 0.48; Al -0.48 -2.62 0.44; Al 2.03 1.73 0.43; Al 2.02 -1.17 -1.45; Al -2.16 1.25 -1.80; Al 2.39 -3.17 0.58; Al 3.94 -0.48 0.58; Al -0.74 0.43 -4.04"}, "other site 1": {"energy_over_the_lowest_site_eV": 0.332, "place": "a bridge", "nearest_neighbours_A": "2 Al at 2.31, 1 Al at 2.47, 1 Al at 2.52", "height_over_the_clean_slab's_outermost_atom_A": 1.36, "most_displaced_atom_of_the_slab": "Al, by 0.43 Å", "adatom's_Bader_charge_e": -2.8, "adatom's_Hirshfeld_moment_muB": 0.0, "change_in_the_work_function_eV": 0.09, "atoms_around_the_adatom_A": "Ir 0.00 0.00 0.00; Al 0.82 -1.65 -1.39; Al -1.02 1.54 -1.39; Al 1.90 1.10 -1.14; Al -1.97 -1.14 -1.08; Al 0.62 0.36 -3.59; Al 3.66 -1.35 -1.37; Al 0.66 3.84 -1.37"}, "other site 2": {"energy_over_the_lowest_site_eV": 0.544, "place": "an fcc hollow (above no atom of the second layer)", "nearest_neighbours_A": "3 Al at 2.33", "height_over_the_clean_slab's_outermost_atom_A": 1.55, "most_displaced_atom_of_the_slab": "Al, by 0.17 Å", "adatom's_Bader_charge_e": -2.28, "adatom's_Hirshfeld_moment_muB": 0.0, "change_in_the_work_function_eV": 0.03, "atoms_around_the_adatom_A": "Ir 0.00 0.00 0.00; Al 1.58 -0.91 -1.45; Al -1.57 -0.91 -1.45; Al 0.00 1.82 -1.45; Al -2.92 1.69 -1.55; Al 2.92 1.69 -1.55; Al 0.00 -3.38 -1.55; Al -1.45 0.84 -3.77; Al 0.00 -1.67 -3.77; Al 1.45 0.84 -3.77"}}, "in_the_other_searches": {"PBEsol": {"lowest site": {"nearest_neighbours_A": "1 Al at 2.32, 2 Al at 2.36, 1 Al at 2.46, 2 Al at 2.71", "size_of_the_adatom's_moment_muB": 0.0}, "saddle of the easiest hop": {"place": "an fcc hollow (above no atom of the second layer)", "nearest_neighbours_A": "2 Al at 2.33, 1 Al at 2.35", "size_of_the_adatom's_moment_muB": 0.0}}}, "clean_surface": {"work_function_eV": {"r²SCAN+rVV10": 4.02, "PBEsol": 3.98, "RPBE": 3.85}}, "free_atom": {"moment_muB": {"r²SCAN+rVV10": 3.0, "PBEsol": 3.0, "RPBE": 3.0}}, "notes_on_the_results": {"doubts": ["The search met a structure in which the atom has gone beneath the surface, or displaced or reacted with its atoms, and which is 1.60 eV lower in r²SCAN+rVV10 and 1.47 eV lower in PBEsol. So any barriers are those of a metastable adatom. In r²SCAN+rVV10 that structure is the exchange's end.", "At the lowest site the atom lies at least partly within the top layer, so it is no ordinary adatom, and a hop's barrier includes its climb out."]}, "run_times": ["r²SCAN+rVV10 relaxation of a bulk metal in the DFT code (1 atoms): 7 s on 8 vCPUs (AMD EPYC).", "r²SCAN+rVV10 relaxation of a clean slab (64 atoms): 92 s on 16 vCPUs (AMD EPYC).", "search for sites and paths on the learned potential PET-MAD-S v1.6.0 (65 atoms): 154 s on 8 vCPUs (Intel Xeon).", "r²SCAN+rVV10 single points that steer the search in the DFT code, 3 runs (65 atoms): 13 to 14 s each on one H100.", "search for sites and paths on the learned potential PET-OMAD-S v1.0.0, corrected to the DFT points so far, 9 runs (65 atoms): 83 to 215 s each on 8 vCPUs (AMD EPYC, Intel Xeon).", "r²SCAN+rVV10 points that settle a minimum, and its search for lower states, in the DFT code, 4 runs (65 atoms): 25 to 31 s each on one H100.", "r²SCAN+rVV10 points that settle a saddle, and its search for lower states, in the DFT code, 2 runs (65 atoms): 51 to 57 s each on one H100.", "r²SCAN+rVV10 single point of a clean slab, with the search for lower states, in the DFT code (64 atoms): 15 s on one H100.", "r²SCAN+rVV10 states of a free atom in the DFT code (1 atoms): 242 s on 8 vCPUs (AMD EPYC).", "PBEsol relaxation of a bulk metal in the DFT code (1 atoms): 5 s on 8 vCPUs (AMD EPYC).", "PBEsol relaxation of a clean slab, 2 runs (64 atoms): 7 to 57 s each on 16 vCPUs (AMD EPYC).", "PBEsol single point of a clean slab, with the search for lower states, in the DFT code (64 atoms): 96 s on 16 vCPUs (Intel Xeon 6975P-C).", "PBEsol states of a free atom in the DFT code (1 atoms): 30 s on 8 vCPUs (AMD EPYC).", "PBEsol points that settle a minimum, and its search for lower states, in the DFT code, 4 runs (65 atoms): 19 to 35 s each on one H100.", "PBEsol points that settle a saddle, and its search for lower states, in the DFT code, 2 runs (65 atoms): 23 to 30 s each on one H100.", "PBEsol single points that steer the search in the DFT code, 2 runs (65 atoms): 11 to 26 s each on one H100.", "RPBE relaxation of a bulk metal in the DFT code (1 atoms): 6 s on 8 vCPUs (AMD EPYC).", "RPBE relaxation of a clean slab, 2 runs (64 atoms): 11 to 60 s each on 16 vCPUs (AMD EPYC, Intel Xeon).", "RPBE single point of a clean slab, with the search for lower states, in the DFT code (64 atoms): 108 s on 16 vCPUs (AMD EPYC 9755).", "RPBE states of a free atom in the DFT code (1 atoms): 49 s on 8 vCPUs (AMD EPYC).", "RPBE points that settle a minimum, and its search for lower states, in the DFT code (65 atoms): 26 s on one H100.", "RPBE points that settle a saddle, and its search for lower states, in the DFT code, 2 runs (65 atoms): 28 to 29 s each on one H100."]}